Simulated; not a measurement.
{"material": "amorphous Ta₀.₆Ge₀.₄O₂.₃ on GaN", "family": "amorphous insulators on GaN and silicon carbide", "design": {"channel": "GaN", "host": "Ta", "guest": "Ge", "share": 0.4, "nitrogen": 0}, "what": "one periodic stack of amorphous Ta₀.₆Ge₀.₄O₂.₃ and GaN(0001), with two interfaces", "formula": "Ga120Ta20Ge13H18N120O85", "method": "Quenched from the melt with the learned potential PET-MAD, and partly relaxed in r²SCAN with the channel's inner planes held. The barriers use this stack's line-up, HSE06 edges for the channel, and dielectric-dependent PBE0 edges for the vibrating glass. The channel is two mirrored halves, whose backs are capped with hydrogen and face each other across a gap.", "check_against_measurements": {"summary": "Barriers for holes were compared with 18 photoemission values from three groups, mostly of simple oxides on GaN. A change of insulator within one group's values was 0.63 eV off, against 1.03 eV for predicting no change, but among the metal oxides alone it was hardly better than predicting no change. Barriers for electrons failed the same check (1.6 eV off, no better than no change), and oxynitrides, the interface's own dipole and the other properties are unchecked.", "properties": {"barrier for holes": {"bar": "missed, with an error in a change of 0.63 eV, where 0.5 was allowed and predicting no change gives 1.03", "least_change_taken_as_resolved": "0.65 eV"}}, "failed": {"barrier for electrons": "an error in a change of 1.63 eV, against a bar of 0.50 and 1.60 for predicting no change"}}, "known_limit": "Against 12 measured cases on GaN and SiC, ten of this method's conduction edges were within about 0.8 eV, as often high as low. MgO's was about 3 eV too low, and that of an oxide of Al and Ti 1.5 eV too high. So a change in the barrier for electrons between insulators was no better than predicting none.", "caveats": ["By our own rule, a cell is partly crystallised if its cations' strongest Bragg peak is over half a perfect crystal's. Glassy ones have 0.15 to 0.4 of it, and some lie between.", "The hybrid's gaps of these glasses can miss those of real films by about 2 eV either way. Silica's is 9.9 eV against a measured 8.9 (Afanas'ev and Stesmans, 2000), and MgO's barriers on GaN are 2.3 eV for holes and 0.1 for electrons, against a measured 1.2 and 2.8 (Supardan and colleagues, 2019)."], "against_photoemission": "This very pair wasn't compared. In the check's Ta₂O₅ on GaN, the insulator's conduction edge over the channel's valence edge is 0.78 eV above one group's measured value, and the barrier for holes is 0.44 eV above one group's measured value. This design may miss by another amount.", "quench_ps": 13.8, "partly_crystallised": false, "strongest_bragg_peak_of_the_cations": 0.234, "barriers_ev": {"electrons": 1.679, "holes": 1.424}, "r2scan_gap_at_one_k_point_ev": 2.42, "largest_force_left_ev_angstrom": 0.064, "structure_from_learned_potential": {"lattice_angstrom": [[9.567, 5.524, 0.0], [-9.567, 5.524, 0.0], [0.0, 0.0, 46.107]], "sites_fractional": [["Ga", 0.0065, 0.5041, 0.6045], ["Ga", 0.1726, 0.8338, 0.6094], ["Ga", 0.0052, 0.9943, 0.6115], ["Ga", 0.1725, 0.3316, 0.6086], ["Ga", 0.3382, 0.6649, 0.6064], ["Ga", 0.339, 0.1725, 0.6064], ["Ga", 0.5037, 0.4996, 0.6081], ["Ga", 0.6678, 0.8342, 0.6058], ["Ga", 0.5042, 0.0021, 0.6081], ["Ga", 0.6673, 0.3366, 0.6105], ["Ga", 0.8312, 0.665, 0.6071], ["Ga", 0.8418, 0.1749, 0.6107], ["N", 0.1727, 0.6705, 0.5934], ["N", 0.3358, 0.0016, 0.5951], ["N", 0.166, 0.1615, 0.5947], ["N", 0.3365, 0.4965, 0.5939], ["N", 0.501, 0.836, 0.5936], ["N", 0.5077, 0.3376, 0.593], ["N", 0.6676, 0.6672, 0.5928], ["N", 0.8406, 0.0051, 0.5971], ["N", 0.6723, 0.1709, 0.5963], ["N", 0.835, 0.4984, 0.5947], ["N", 0.0035, 0.8288, 0.595], ["N", 0.0067, 0.3357, 0.5945], ["Ga", 0.1677, 0.6681, 0.5515], ["Ga", 0.3333, 0.9999, 0.5524], ["Ga", 0.166, 0.1654, 0.5525], ["Ga", 0.3337, 0.4988, 0.552], ["Ga", 0.4999, 0.8339, 0.5516], ["Ga", 0.5017, 0.3345, 0.5517], ["Ga", 0.6663, 0.666, 0.5515], ["Ga", 0.8356, 0.0016, 0.5533], ["Ga", 0.6679, 0.1681, 0.5532], ["Ga", 0.8322, 0.4993, 0.5522], ["Ga", 0.0007, 0.833, 0.5526], ["Ga", 0.0009, 0.3327, 0.5521], ["N", 0.0, 0.5, 0.5383], ["N", 0.1667, 0.8333, 0.5383], ["N", 0.0, 0.0, 0.5383], ["N", 0.1667, 0.3333, 0.5383], ["N", 0.3333, 0.6667, 0.5383], ["N", 0.3333, 0.1667, 0.5383], ["N", 0.5, 0.5, 0.5383], ["N", 0.6667, 0.8333, 0.5383], ["N", 0.5, 0.0, 0.5383], ["N", 0.6667, 0.3333, 0.5383], ["N", 0.8333, 0.6667, 0.5383], ["N", 0.8333, 0.1667, 0.5383], ["Ga", 0.0, 0.5, 0.4959], ["Ga", 0.1667, 0.8333, 0.4959], ["Ga", 0.0, 0.0, 0.4959], ["Ga", 0.1667, 0.3333, 0.4959], ["Ga", 0.3333, 0.6667, 0.4959], ["Ga", 0.3333, 0.1667, 0.4959], ["Ga", 0.5, 0.5, 0.4959], ["Ga", 0.6667, 0.8333, 0.4959], ["Ga", 0.5, 0.0, 0.4959], ["Ga", 0.6667, 0.3333, 0.4959], ["Ga", 0.8333, 0.6667, 0.4959], ["Ga", 0.8333, 0.1667, 0.4959], ["N", 0.1667, 0.6667, 0.482], ["N", 0.3333, 1.0, 0.482], ["N", 0.1667, 0.1667, 0.482], ["N", 0.3333, 0.5, 0.482], ["N", 0.5, 0.8333, 0.482], ["N", 0.5, 0.3333, 0.482], ["N", 0.6667, 0.6667, 0.482], ["N", 0.8333, 1.0, 0.482], ["N", 0.6667, 0.1667, 0.482], ["N", 0.8333, 0.5, 0.482], ["N", 0.0, 0.8333, 0.482], ["N", 1.0, 0.3333, 0.482], ["Ga", 0.1667, 0.6667, 0.4395], ["Ga", 0.3333, 1.0, 0.4395], ["Ga", 0.1667, 0.1667, 0.4395], ["Ga", 0.3333, 0.5, 0.4395], ["Ga", 0.5, 0.8333, 0.4395], ["Ga", 0.5, 0.3333, 0.4395], ["Ga", 0.6667, 0.6667, 0.4395], ["Ga", 0.8333, 1.0, 0.4395], ["Ga", 0.6667, 0.1667, 0.4395], ["Ga", 0.8333, 0.5, 0.4395], ["Ga", 0.0, 0.8333, 0.4395], ["Ga", 1.0, 0.3333, 0.4395], ["N", 0.0, 0.5, 0.4257], ["N", 0.1667, 0.8333, 0.4257], ["N", 0.0, 0.0, 0.4257], ["N", 0.1667, 0.3333, 0.4257], ["N", 0.3333, 0.6667, 0.4257], ["N", 0.3333, 0.1667, 0.4257], ["N", 0.5, 0.5, 0.4257], ["N", 0.6667, 0.8333, 0.4257], ["N", 0.5, 0.0, 0.4257], ["N", 0.6667, 0.3333, 0.4257], ["N", 0.8333, 0.6667, 0.4257], ["N", 0.8333, 0.1667, 0.4257], ["Ga", 0.0, 0.5, 0.3832], ["Ga", 0.1667, 0.8333, 0.3832], ["Ga", 0.0, 0.0, 0.3832], ["Ga", 0.1667, 0.3333, 0.3832], ["Ga", 0.3333, 0.6667, 0.3832], ["Ga", 0.3333, 0.1667, 0.3832], ["Ga", 0.5, 0.5, 0.3832], ["Ga", 0.6667, 0.8333, 0.3832], ["Ga", 0.5, 0.0, 0.3832], ["Ga", 0.6667, 0.3333, 0.3832], ["Ga", 0.8333, 0.6667, 0.3832], ["Ga", 0.8333, 0.1667, 0.3832], ["N", 0.1667, 0.6667, 0.3693], ["N", 0.3333, 1.0, 0.3693], ["N", 0.1667, 0.1667, 0.3693], ["N", 0.3333, 0.5, 0.3693], ["N", 0.5, 0.8333, 0.3693], ["N", 0.5, 0.3333, 0.3693], ["N", 0.6667, 0.6667, 0.3693], ["N", 0.8333, 1.0, 0.3693], ["N", 0.6667, 0.1667, 0.3693], ["N", 0.8333, 0.5, 0.3693], ["N", 0.0, 0.8333, 0.3693], ["N", 1.0, 0.3333, 0.3693], ["H", 0.3333, 1.0, 0.3472], ["H", 0.1667, 0.1667, 0.3472], ["H", 0.3333, 0.5, 0.3472], ["H", 0.5, 0.8333, 0.3472], ["H", 0.6667, 0.6667, 0.3472], ["H", 0.6667, 0.1667, 0.3472], ["H", 0.8333, 0.5, 0.3472], ["H", 0.0, 0.8333, 0.3472], ["H", 1.0, 0.3333, 0.3472], ["Ga", 0.005, 0.5056, 0.9996], ["Ga", 0.1692, 0.8396, 0.999], ["Ga", 0.0036, 0.0057, 0.9995], ["Ga", 0.1687, 0.3325, 0.0006], ["Ga", 0.3335, 0.6718, 0.0014], ["Ga", 0.3343, 0.1681, 0.9991], ["Ga", 0.5002, 0.5015, 0.0013], ["Ga", 0.6656, 0.8372, 0.0016], ["Ga", 0.5005, 0.003, 0.9995], ["Ga", 0.6659, 0.3369, 0.0007], ["Ga", 0.8368, 0.6733, 0.0007], ["Ga", 0.8347, 0.1713, 0.0012], ["N", 0.1673, 0.6731, 0.0143], ["N", 0.3356, 0.0031, 0.0135], ["N", 0.1693, 0.1667, 0.0148], ["N", 0.3343, 0.5044, 0.0138], ["N", 0.4999, 0.8383, 0.0151], ["N", 0.499, 0.3337, 0.0146], ["N", 0.6681, 0.6703, 0.0139], ["N", 0.8357, 0.0037, 0.0134], ["N", 0.6655, 0.1693, 0.0142], ["N", 0.8352, 0.5035, 0.0129], ["N", 0.0036, 0.8394, 0.0143], ["N", 0.0029, 0.3381, 0.0138], ["Ga", 0.1667, 0.668, 0.0563], ["Ga", 0.3336, 0.0003, 0.0558], ["Ga", 0.1673, 0.1662, 0.0564], ["Ga", 0.3333, 0.5005, 0.0563], ["Ga", 0.4997, 0.8344, 0.0567], ["Ga", 0.4993, 0.3325, 0.0565], ["Ga", 0.667, 0.6671, 0.0564], ["Ga", 0.8344, 0.0006, 0.0561], ["Ga", 0.6658, 0.1664, 0.0563], ["Ga", 0.8338, 0.5004, 0.0559], ["Ga", 0.0014, 0.8348, 0.0562], ["Ga", 0.0008, 0.3344, 0.0561], ["N", 0.0, 0.5, 0.0702], ["N", 0.1667, 0.8333, 0.0702], ["N", 0.0, 0.0, 0.0702], ["N", 0.1667, 0.3333, 0.0702], ["N", 0.3333, 0.6667, 0.0702], ["N", 0.3333, 0.1667, 0.0702], ["N", 0.5, 0.5, 0.0702], ["N", 0.6667, 0.8333, 0.0702], ["N", 0.5, 0.0, 0.0702], ["N", 0.6667, 0.3333, 0.0702], ["N", 0.8333, 0.6667, 0.0702], ["N", 0.8333, 0.1667, 0.0702], ["Ga", 0.0, 0.5, 0.1127], ["Ga", 0.1667, 0.8333, 0.1127], ["Ga", 0.0, 0.0, 0.1127], ["Ga", 0.1667, 0.3333, 0.1127], ["Ga", 0.3333, 0.6667, 0.1127], ["Ga", 0.3333, 0.1667, 0.1127], ["Ga", 0.5, 0.5, 0.1127], ["Ga", 0.6667, 0.8333, 0.1127], ["Ga", 0.5, 0.0, 0.1127], ["Ga", 0.6667, 0.3333, 0.1127], ["Ga", 0.8333, 0.6667, 0.1127], ["Ga", 0.8333, 0.1667, 0.1127], ["N", 0.1667, 0.6667, 0.1265], ["N", 0.3333, 1.0, 0.1265], ["N", 0.1667, 0.1667, 0.1265], ["N", 0.3333, 0.5, 0.1265], ["N", 0.5, 0.8333, 0.1265], ["N", 0.5, 0.3333, 0.1265], ["N", 0.6667, 0.6667, 0.1265], ["N", 0.8333, 1.0, 0.1265], ["N", 0.6667, 0.1667, 0.1265], ["N", 0.8333, 0.5, 0.1265], ["N", 0.0, 0.8333, 0.1265], ["N", 1.0, 0.3333, 0.1265], ["Ga", 0.1667, 0.6667, 0.169], ["Ga", 0.3333, 1.0, 0.169], ["Ga", 0.1667, 0.1667, 0.169], ["Ga", 0.3333, 0.5, 0.169], ["Ga", 0.5, 0.8333, 0.169], ["Ga", 0.5, 0.3333, 0.169], ["Ga", 0.6667, 0.6667, 0.169], ["Ga", 0.8333, 1.0, 0.169], ["Ga", 0.6667, 0.1667, 0.169], ["Ga", 0.8333, 0.5, 0.169], ["Ga", 0.0, 0.8333, 0.169], ["Ga", 1.0, 0.3333, 0.169], ["N", 0.0, 0.5, 0.1829], ["N", 0.1667, 0.8333, 0.1829], ["N", 0.0, 0.0, 0.1829], ["N", 0.1667, 0.3333, 0.1829], ["N", 0.3333, 0.6667, 0.1829], ["N", 0.3333, 0.1667, 0.1829], ["N", 0.5, 0.5, 0.1829], ["N", 0.6667, 0.8333, 0.1829], ["N", 0.5, 0.0, 0.1829], ["N", 0.6667, 0.3333, 0.1829], ["N", 0.8333, 0.6667, 0.1829], ["N", 0.8333, 0.1667, 0.1829], ["Ga", 0.0, 0.5, 0.2253], ["Ga", 0.1667, 0.8333, 0.2253], ["Ga", 0.0, 0.0, 0.2253], ["Ga", 0.1667, 0.3333, 0.2253], ["Ga", 0.3333, 0.6667, 0.2253], ["Ga", 0.3333, 0.1667, 0.2253], ["Ga", 0.5, 0.5, 0.2253], ["Ga", 0.6667, 0.8333, 0.2253], ["Ga", 0.5, 0.0, 0.2253], ["Ga", 0.6667, 0.3333, 0.2253], ["Ga", 0.8333, 0.6667, 0.2253], ["Ga", 0.8333, 0.1667, 0.2253], ["N", 0.1667, 0.6667, 0.2392], ["N", 0.3333, 1.0, 0.2392], ["N", 0.1667, 0.1667, 0.2392], ["N", 0.3333, 0.5, 0.2392], ["N", 0.5, 0.8333, 0.2392], ["N", 0.5, 0.3333, 0.2392], ["N", 0.6667, 0.6667, 0.2392], ["N", 0.8333, 1.0, 0.2392], ["N", 0.6667, 0.1667, 0.2392], ["N", 0.8333, 0.5, 0.2392], ["N", 0.0, 0.8333, 0.2392], ["N", 1.0, 0.3333, 0.2392], ["H", 0.3333, 1.0, 0.2613], ["H", 0.1667, 0.1667, 0.2613], ["H", 0.3333, 0.5, 0.2613], ["H", 0.5, 0.8333, 0.2613], ["H", 0.6667, 0.6667, 0.2613], ["H", 0.6667, 0.1667, 0.2613], ["H", 0.8333, 0.5, 0.2613], ["H", 0.0, 0.8333, 0.2613], ["H", 1.0, 0.3333, 0.2613], ["O", 0.6309, 0.5207, 0.9076], ["O", 0.7028, 0.6776, 0.851], ["O", 0.3568, 0.0966, 0.6871], ["Ta", 0.8823, 0.3629, 0.8662], ["Ge", 0.6901, 0.0267, 0.8773], ["Ta", 0.1498, 0.6364, 0.9289], ["O", 0.8499, 0.4121, 0.6925], ["O", 0.1233, 0.4553, 0.6857], ["Ta", 0.6253, 0.6714, 0.671], ["O", 0.0193, 0.5258, 0.646], ["O", 0.7043, 0.8807, 0.8675], ["O", 0.3479, 0.475, 0.8693], ["Ge", 0.0675, 0.2121, 0.7452], ["Ge", 0.3593, 0.3444, 0.8509], ["O", 0.5369, 0.3498, 0.7693], ["O", 0.1189, 0.8654, 0.7647], ["O", 0.2798, 0.7476, 0.6951], ["Ta", 0.1736, 0.4108, 0.8909], ["O", 0.8421, 0.7513, 0.7443], ["O", 0.3388, 0.1659, 0.9582], ["O", 0.1873, 0.1993, 0.8538], ["O", 0.6389, 0.0123, 0.9147], ["O", 0.9568, 0.2693, 0.7576], ["O", 0.6246, 0.8452, 0.7449], ["Ta", 0.7665, 0.8575, 0.8282], ["O", 0.7954, 0.8079, 0.689], ["O", 0.8524, 0.8145, 0.9072], ["Ge", 0.1689, 0.1869, 0.9379], ["Ge", 0.9636, 0.8417, 0.6786], ["Ge", 0.8013, 0.5281, 0.6743], ["O", 0.6337, 0.797, 0.6441], ["O", 0.0312, 0.9528, 0.6489], ["O", 0.9634, 0.6817, 0.6848], ["O", 0.796, 0.3099, 0.9079], ["O", 0.0419, 0.5415, 0.9605], ["O", 0.814, 0.1884, 0.9623], ["Ta", 0.494, 0.8235, 0.9368], ["Ta", 0.2834, 0.6663, 0.7934], ["Ge", 0.0121, 0.898, 0.7427], ["O", 0.4177, 0.0991, 0.8206], ["O", 0.6508, 0.515, 0.6921], ["O", 0.2744, 0.5694, 0.9165], ["Ta", 0.6899, 0.1962, 0.9368], ["O", 0.9913, 0.0366, 0.7558], ["Ge", 0.6883, 0.7359, 0.757], ["O", 0.0873, 0.5944, 0.7927], ["O", 0.1392, 0.8336, 0.8236], ["O", 0.5072, 0.4994, 0.6484], ["O", 0.7102, 0.7491, 0.7947], ["O", 0.317, 0.6736, 0.7497], ["O", 0.353, 0.3588, 0.6941], ["O", 0.1811, 0.3136, 0.9625], ["O", 0.3396, 0.0249, 0.8842], ["O", 0.316, 0.6276, 0.6452], ["O", 0.6916, 0.1866, 0.7696], ["O", 0.6523, 0.3281, 0.9599], ["O", 0.4925, 0.9594, 0.7108], ["Ta", 0.2609, 0.9616, 0.7938], ["O", 0.5125, 0.1887, 0.9185], ["O", 0.1982, 0.0934, 0.7988], ["O", 0.2131, 0.8151, 0.6496], ["O", 0.2508, 0.6631, 0.8353], ["O", 0.0497, 0.7281, 0.9136], ["O", 0.3294, 0.8368, 0.9186], ["O", 0.3371, 0.3142, 0.918], ["Ta", 0.6796, 0.6964, 0.8907], ["O", 0.0839, 0.2376, 0.9101], ["Ta", 0.9972, 0.8412, 0.9352], ["Ge", 0.9456, 0.3684, 0.6698], ["O", 0.6276, 0.8403, 0.9628], ["O", 0.1451, 0.2836, 0.6471], ["O", 0.5449, 0.0013, 0.859], ["O", 0.2452, 0.3188, 0.7567], ["O", 0.8634, 0.3186, 0.8203], ["Ta", 0.4541, 0.7793, 0.7235], ["Ta", 0.8461, 0.1947, 0.7934], ["O", 0.1746, 0.866, 0.9585], ["O", 0.0225, 0.0177, 0.9588], ["O", 0.8571, 0.217, 0.6505], ["O", 0.9474, 0.5548, 0.8518], ["Ta", 0.5548, 0.2133, 0.7503], ["O", 0.7903, 0.6474, 0.6463], ["O", 0.5419, 0.5725, 0.7509], ["O", 0.0669, 0.3812, 0.8574], ["O", 0.3672, 0.8593, 0.7921], ["O", 0.0768, 0.9369, 0.7076], ["O", 0.8728, 0.7178, 0.962], ["O", 0.3369, 0.7064, 0.9619], ["O", 0.4087, 0.369, 0.8146], ["Ta", 0.3311, 0.0143, 0.9249], ["O", 0.5009, 0.0088, 0.9576], ["O", 0.161, 0.0273, 0.9182], ["O", 0.042, 0.4889, 0.9008], ["O", 0.5456, 0.7298, 0.909], ["O", 0.0675, 0.2124, 0.7071], ["Ge", 0.0933, 0.1184, 0.8227], ["O", 0.4907, 0.6736, 0.697], ["Ta", 0.4896, 0.1424, 0.8571], ["Ta", 0.5113, 0.3681, 0.9328], ["Ge", 0.1911, 0.6433, 0.6643], ["O", 0.384, 0.0643, 0.7589], ["O", 0.3843, 0.2256, 0.6437], ["Ge", 0.1907, 0.3298, 0.6824], ["O", 0.5662, 0.2675, 0.7117], ["O", 0.5159, 0.4808, 0.9625], ["O", 0.0213, 0.2033, 0.8052], ["O", 0.5025, 0.0043, 0.6484], ["O", 0.6662, 0.3658, 0.6513], ["O", 0.9564, 0.9475, 0.8324], ["O", 0.7501, 0.0066, 0.8117], ["Ge", 0.0879, 0.6569, 0.8298], ["Ta", 0.4853, 0.3147, 0.6764], ["O", 0.6856, 0.2809, 0.8582], ["Ta", 0.3756, 0.9494, 0.6779], ["Ta", 0.4129, 0.4286, 0.7763], ["O", 0.3814, 0.5667, 0.7947], ["O", 0.8491, 0.1672, 0.8695], ["O", 0.4714, 0.3033, 0.8678]]}, "structure_after_r2scan": {"lattice_angstrom": [[9.567, 5.524, 0.0], [-9.567, 5.524, 0.0], [0.0, 0.0, 46.107]], "sites_fractional": [["Ga", 0.0003, 0.5, 0.6046], ["Ga", 0.1675, 0.83, 0.6089], ["Ga", 0.9998, 0.9917, 0.6115], ["Ga", 0.1674, 0.328, 0.6086], ["Ga", 0.3327, 0.6609, 0.6066], ["Ga", 0.3338, 0.1684, 0.6061], ["Ga", 0.4985, 0.496, 0.6078], ["Ga", 0.6622, 0.8301, 0.6063], ["Ga", 0.4987, 0.9987, 0.6087], ["Ga", 0.6612, 0.3326, 0.6105], ["Ga", 0.8254, 0.6618, 0.6075], ["Ga", 0.8366, 0.1711, 0.6107], ["N", 0.167, 0.6662, 0.5933], ["N", 0.3315, 0.998, 0.5949], ["N", 0.1615, 0.1582, 0.5945], ["N", 0.3316, 0.4934, 0.5938], ["N", 0.4959, 0.8329, 0.5938], ["N", 0.5026, 0.3339, 0.593], ["N", 0.6627, 0.6643, 0.5927], ["N", 0.8349, 0.0011, 0.5972], ["N", 0.6669, 0.1672, 0.5964], ["N", 0.8295, 0.4954, 0.5948], ["N", 0.9985, 0.8259, 0.5951], ["N", 0.0018, 0.3325, 0.5945], ["Ga", 0.1672, 0.6676, 0.5515], ["Ga", 0.333, 0.9994, 0.5524], ["Ga", 0.1654, 0.1651, 0.5524], ["Ga", 0.3332, 0.4985, 0.552], ["Ga", 0.4992, 0.8336, 0.5519], ["Ga", 0.5012, 0.3342, 0.5517], ["Ga", 0.6658, 0.6658, 0.5515], ["Ga", 0.8347, 0.001, 0.5534], ["Ga", 0.6669, 0.1674, 0.5533], ["Ga", 0.8315, 0.4991, 0.5522], ["Ga", 0.0001, 0.8326, 0.5527], ["Ga", 0.0004, 0.3324, 0.5522], ["N", 0.0, 0.5, 0.5383], ["N", 0.1667, 0.8333, 0.5383], ["N", 0.0, 0.0, 0.5383], ["N", 0.1667, 0.3333, 0.5383], ["N", 0.3333, 0.6667, 0.5383], ["N", 0.3333, 0.1667, 0.5383], ["N", 0.5, 0.5, 0.5383], ["N", 0.6667, 0.8333, 0.5383], ["N", 0.5, 0.0, 0.5383], ["N", 0.6667, 0.3333, 0.5383], ["N", 0.8333, 0.6667, 0.5383], ["N", 0.8333, 0.1667, 0.5383], ["Ga", 0.0, 0.5, 0.4959], ["Ga", 0.1667, 0.8333, 0.4959], ["Ga", 0.0, 0.0, 0.4959], ["Ga", 0.1667, 0.3333, 0.4959], ["Ga", 0.3333, 0.6667, 0.4959], ["Ga", 0.3333, 0.1667, 0.4959], ["Ga", 0.5, 0.5, 0.4959], ["Ga", 0.6667, 0.8333, 0.4959], ["Ga", 0.5, 0.0, 0.4959], ["Ga", 0.6667, 0.3333, 0.4959], ["Ga", 0.8333, 0.6667, 0.4959], ["Ga", 0.8333, 0.1667, 0.4959], ["N", 0.1667, 0.6667, 0.482], ["N", 0.3333, 1.0, 0.482], ["N", 0.1667, 0.1667, 0.482], ["N", 0.3333, 0.5, 0.482], ["N", 0.5, 0.8333, 0.482], ["N", 0.5, 0.3333, 0.482], ["N", 0.6667, 0.6667, 0.482], ["N", 0.8333, 1.0, 0.482], ["N", 0.6667, 0.1667, 0.482], ["N", 0.8333, 0.5, 0.482], ["N", 0.0, 0.8333, 0.482], ["N", 1.0, 0.3333, 0.482], ["Ga", 0.1667, 0.6667, 0.4395], ["Ga", 0.3333, 1.0, 0.4395], ["Ga", 0.1667, 0.1667, 0.4395], ["Ga", 0.3333, 0.5, 0.4395], ["Ga", 0.5, 0.8333, 0.4395], ["Ga", 0.5, 0.3333, 0.4395], ["Ga", 0.6667, 0.6667, 0.4395], ["Ga", 0.8333, 1.0, 0.4395], ["Ga", 0.6667, 0.1667, 0.4395], ["Ga", 0.8333, 0.5, 0.4395], ["Ga", 0.0, 0.8333, 0.4395], ["Ga", 1.0, 0.3333, 0.4395], ["N", 0.0, 0.5, 0.4257], ["N", 0.1667, 0.8333, 0.4257], ["N", 0.0, 0.0, 0.4257], ["N", 0.1667, 0.3333, 0.4257], ["N", 0.3333, 0.6667, 0.4257], ["N", 0.3333, 0.1667, 0.4257], ["N", 0.5, 0.5, 0.4257], ["N", 0.6667, 0.8333, 0.4257], ["N", 0.5, 0.0, 0.4257], ["N", 0.6667, 0.3333, 0.4257], ["N", 0.8333, 0.6667, 0.4257], ["N", 0.8333, 0.1667, 0.4257], ["Ga", 0.0, 0.5, 0.3832], ["Ga", 0.1667, 0.8333, 0.3832], ["Ga", 0.0, 0.0, 0.3832], ["Ga", 0.1667, 0.3333, 0.3832], ["Ga", 0.3333, 0.6667, 0.3832], ["Ga", 0.3333, 0.1667, 0.3832], ["Ga", 0.5, 0.5, 0.3832], ["Ga", 0.6667, 0.8333, 0.3832], ["Ga", 0.5, 0.0, 0.3832], ["Ga", 0.6667, 0.3333, 0.3832], ["Ga", 0.8333, 0.6667, 0.3832], ["Ga", 0.8333, 0.1667, 0.3832], ["N", 0.1667, 0.6667, 0.3693], ["N", 0.3333, 1.0, 0.3693], ["N", 0.1667, 0.1667, 0.3693], ["N", 0.3333, 0.5, 0.3693], ["N", 0.5, 0.8333, 0.3693], ["N", 0.5, 0.3333, 0.3693], ["N", 0.6667, 0.6667, 0.3693], ["N", 0.8333, 1.0, 0.3693], ["N", 0.6667, 0.1667, 0.3693], ["N", 0.8333, 0.5, 0.3693], ["N", 0.0, 0.8333, 0.3693], ["N", 1.0, 0.3333, 0.3693], ["H", 0.3333, 1.0, 0.3472], ["H", 0.1667, 0.1667, 0.3472], ["H", 0.3333, 0.5, 0.3472], ["H", 0.5, 0.8333, 0.3472], ["H", 0.6667, 0.6667, 0.3472], ["H", 0.6667, 0.1667, 0.3472], ["H", 0.8333, 0.5, 0.3472], ["H", 0.0, 0.8333, 0.3472], ["H", 1.0, 0.3333, 0.3472], ["Ga", 0.0054, 0.5059, 0.9997], ["Ga", 0.169, 0.8398, 0.9998], ["Ga", 0.0018, 0.0045, 0.9998], ["Ga", 0.1679, 0.331, 0.0007], ["Ga", 0.3335, 0.6706, 0.0022], ["Ga", 0.3364, 0.1664, 0.9997], ["Ga", 0.5002, 0.4998, 0.0014], ["Ga", 0.6666, 0.8368, 0.0019], ["Ga", 0.5017, 0.0023, 0.9998], ["Ga", 0.666, 0.335, 0.9995], ["Ga", 0.8367, 0.672, 0.0008], ["Ga", 0.8345, 0.1713, 0.0001], ["N", 0.1676, 0.6729, 0.0146], ["N", 0.3368, 0.0017, 0.0141], ["N", 0.1702, 0.1653, 0.0145], ["N", 0.3338, 0.5021, 0.0138], ["N", 0.5007, 0.8376, 0.0153], ["N", 0.5009, 0.3331, 0.0146], ["N", 0.6677, 0.669, 0.0139], ["N", 0.8353, 0.0047, 0.0136], ["N", 0.6667, 0.1695, 0.0139], ["N", 0.8344, 0.5019, 0.0126], ["N", 0.0027, 0.8388, 0.0144], ["N", 0.0022, 0.3372, 0.0135], ["Ga", 0.1665, 0.6679, 0.0565], ["Ga", 0.3339, 0.0001, 0.0561], ["Ga", 0.1674, 0.166, 0.0563], ["Ga", 0.3332, 0.5, 0.0563], ["Ga", 0.4999, 0.8345, 0.0569], ["Ga", 0.5, 0.3324, 0.0564], ["Ga", 0.6669, 0.6669, 0.0564], ["Ga", 0.8342, 0.0011, 0.0562], ["Ga", 0.6662, 0.1668, 0.0561], ["Ga", 0.8333, 0.4998, 0.0557], ["Ga", 0.0011, 0.8347, 0.0563], ["Ga", 0.0002, 0.334, 0.056], ["N", 0.0, 0.5, 0.0702], ["N", 0.1667, 0.8333, 0.0702], ["N", 0.0, 0.0, 0.0702], ["N", 0.1667, 0.3333, 0.0702], ["N", 0.3333, 0.6667, 0.0702], ["N", 0.3333, 0.1667, 0.0702], ["N", 0.5, 0.5, 0.0702], ["N", 0.6667, 0.8333, 0.0702], ["N", 0.5, 0.0, 0.0702], ["N", 0.6667, 0.3333, 0.0702], ["N", 0.8333, 0.6667, 0.0702], ["N", 0.8333, 0.1667, 0.0702], ["Ga", 0.0, 0.5, 0.1127], ["Ga", 0.1667, 0.8333, 0.1127], ["Ga", 0.0, 0.0, 0.1127], ["Ga", 0.1667, 0.3333, 0.1127], ["Ga", 0.3333, 0.6667, 0.1127], ["Ga", 0.3333, 0.1667, 0.1127], ["Ga", 0.5, 0.5, 0.1127], ["Ga", 0.6667, 0.8333, 0.1127], ["Ga", 0.5, 0.0, 0.1127], ["Ga", 0.6667, 0.3333, 0.1127], ["Ga", 0.8333, 0.6667, 0.1127], ["Ga", 0.8333, 0.1667, 0.1127], ["N", 0.1667, 0.6667, 0.1265], ["N", 0.3333, 1.0, 0.1265], ["N", 0.1667, 0.1667, 0.1265], ["N", 0.3333, 0.5, 0.1265], ["N", 0.5, 0.8333, 0.1265], ["N", 0.5, 0.3333, 0.1265], ["N", 0.6667, 0.6667, 0.1265], ["N", 0.8333, 1.0, 0.1265], ["N", 0.6667, 0.1667, 0.1265], ["N", 0.8333, 0.5, 0.1265], ["N", 0.0, 0.8333, 0.1265], ["N", 1.0, 0.3333, 0.1265], ["Ga", 0.1667, 0.6667, 0.169], ["Ga", 0.3333, 1.0, 0.169], ["Ga", 0.1667, 0.1667, 0.169], ["Ga", 0.3333, 0.5, 0.169], ["Ga", 0.5, 0.8333, 0.169], ["Ga", 0.5, 0.3333, 0.169], ["Ga", 0.6667, 0.6667, 0.169], ["Ga", 0.8333, 1.0, 0.169], ["Ga", 0.6667, 0.1667, 0.169], ["Ga", 0.8333, 0.5, 0.169], ["Ga", 0.0, 0.8333, 0.169], ["Ga", 1.0, 0.3333, 0.169], ["N", 0.0, 0.5, 0.1829], ["N", 0.1667, 0.8333, 0.1829], ["N", 0.0, 0.0, 0.1829], ["N", 0.1667, 0.3333, 0.1829], ["N", 0.3333, 0.6667, 0.1829], ["N", 0.3333, 0.1667, 0.1829], ["N", 0.5, 0.5, 0.1829], ["N", 0.6667, 0.8333, 0.1829], ["N", 0.5, 0.0, 0.1829], ["N", 0.6667, 0.3333, 0.1829], ["N", 0.8333, 0.6667, 0.1829], ["N", 0.8333, 0.1667, 0.1829], ["Ga", 0.0, 0.5, 0.2253], ["Ga", 0.1667, 0.8333, 0.2253], ["Ga", 0.0, 0.0, 0.2253], ["Ga", 0.1667, 0.3333, 0.2253], ["Ga", 0.3333, 0.6667, 0.2253], ["Ga", 0.3333, 0.1667, 0.2253], ["Ga", 0.5, 0.5, 0.2253], ["Ga", 0.6667, 0.8333, 0.2253], ["Ga", 0.5, 0.0, 0.2253], ["Ga", 0.6667, 0.3333, 0.2253], ["Ga", 0.8333, 0.6667, 0.2253], ["Ga", 0.8333, 0.1667, 0.2253], ["N", 0.1667, 0.6667, 0.2392], ["N", 0.3333, 1.0, 0.2392], ["N", 0.1667, 0.1667, 0.2392], ["N", 0.3333, 0.5, 0.2392], ["N", 0.5, 0.8333, 0.2392], ["N", 0.5, 0.3333, 0.2392], ["N", 0.6667, 0.6667, 0.2392], ["N", 0.8333, 1.0, 0.2392], ["N", 0.6667, 0.1667, 0.2392], ["N", 0.8333, 0.5, 0.2392], ["N", 0.0, 0.8333, 0.2392], ["N", 1.0, 0.3333, 0.2392], ["H", 0.3333, 1.0, 0.2613], ["H", 0.1667, 0.1667, 0.2613], ["H", 0.3333, 0.5, 0.2613], ["H", 0.5, 0.8333, 0.2613], ["H", 0.6667, 0.6667, 0.2613], ["H", 0.6667, 0.1667, 0.2613], ["H", 0.8333, 0.5, 0.2613], ["H", 0.0, 0.8333, 0.2613], ["H", 1.0, 0.3333, 0.2613], ["O", 0.6116, 0.4999, 0.9074], ["O", 0.6781, 0.6479, 0.8516], ["O", 0.3349, 0.0817, 0.6878], ["Ta", 0.8323, 0.3226, 0.8604], ["Ge", 0.652, 0.994, 0.875], ["Ta", 0.149, 0.6389, 0.9292], ["O", 0.8325, 0.4024, 0.6928], ["O", 0.1056, 0.4387, 0.6855], ["Ta", 0.6018, 0.657, 0.6711], ["O", 0.0042, 0.516, 0.6462], ["O", 0.663, 0.8456, 0.8659], ["O", 0.3045, 0.444, 0.8686], ["Ge", 0.0348, 0.1799, 0.7435], ["Ge", 0.3098, 0.3073, 0.8514], ["O", 0.5008, 0.314, 0.7719], ["O", 0.0828, 0.8276, 0.7631], ["O", 0.2572, 0.7337, 0.6951], ["Ta", 0.1411, 0.4067, 0.8911], ["O", 0.8081, 0.7184, 0.7437], ["O", 0.3563, 0.1601, 0.9595], ["O", 0.1432, 0.1555, 0.8536], ["O", 0.632, 0.0002, 0.9135], ["O", 0.9192, 0.2312, 0.7559], ["O", 0.5916, 0.8111, 0.7461], ["Ta", 0.7281, 0.8178, 0.8271], ["O", 0.7719, 0.7933, 0.689], ["O", 0.8353, 0.7995, 0.9068], ["Ge", 0.1411, 0.1804, 0.9365], ["Ge", 0.9406, 0.8295, 0.6782], ["Ge", 0.7823, 0.5166, 0.6741], ["O", 0.6135, 0.7831, 0.6438], ["O", 0.0083, 0.9443, 0.6493], ["O", 0.9436, 0.6706, 0.6842], ["O", 0.7857, 0.2906, 0.9037], ["O", 0.0399, 0.544, 0.9608], ["O", 0.8097, 0.1846, 0.9609], ["Ta", 0.4949, 0.8194, 0.9382], ["Ta", 0.2533, 0.6349, 0.7925], ["Ge", 0.9771, 0.866, 0.7421], ["O", 0.3647, 0.0572, 0.8218], ["O", 0.6306, 0.5016, 0.6918], ["O", 0.2616, 0.5585, 0.917], ["Ta", 0.6833, 0.186, 0.935], ["O", 0.9554, 0.0051, 0.7547], ["Ge", 0.6518, 0.6964, 0.7567], ["O", 0.0559, 0.5564, 0.7909], ["O", 0.099, 0.7944, 0.8217], ["O", 0.4883, 0.4873, 0.6479], ["O", 0.6706, 0.7025, 0.7944], ["O", 0.2841, 0.6448, 0.7486], ["O", 0.3328, 0.3434, 0.6938], ["O", 0.1655, 0.3044, 0.9625], ["O", 0.3005, 0.0007, 0.8866], ["O", 0.2981, 0.6158, 0.6449], ["O", 0.6522, 0.1463, 0.768], ["O", 0.6493, 0.3195, 0.9583], ["O", 0.4694, 0.9421, 0.7119], ["Ta", 0.2215, 0.9256, 0.7927], ["O", 0.502, 0.1717, 0.9167], ["O", 0.1539, 0.0539, 0.7967], ["O", 0.1987, 0.8065, 0.6493], ["O", 0.2137, 0.6276, 0.8344], ["O", 0.0558, 0.7441, 0.9145], ["O", 0.3303, 0.8351, 0.9203], ["O", 0.3184, 0.2948, 0.9197], ["Ta", 0.6606, 0.6753, 0.8912], ["O", 0.0578, 0.2318, 0.9099], ["Ta", 0.9825, 0.839, 0.9347], ["Ge", 0.9285, 0.3585, 0.6704], ["O", 0.6338, 0.8399, 0.963], ["O", 0.1334, 0.2697, 0.6463], ["O", 0.4976, 0.9658, 0.8607], ["O", 0.2105, 0.2895, 0.7557], ["O", 0.8204, 0.2834, 0.8165], ["Ta", 0.426, 0.7584, 0.724], ["Ta", 0.8082, 0.1536, 0.7913], ["O", 0.1733, 0.8724, 0.9598], ["O", 0.002, 0.0114, 0.9591], ["O", 0.8456, 0.2095, 0.6503], ["O", 0.9029, 0.5174, 0.8478], ["Ta", 0.5198, 0.1825, 0.7506], ["O", 0.7714, 0.6361, 0.6459], ["O", 0.5085, 0.5328, 0.7496], ["O", 0.0251, 0.3583, 0.8584], ["O", 0.3332, 0.8277, 0.7914], ["O", 0.0501, 0.9193, 0.7079], ["O", 0.8672, 0.712, 0.962], ["O", 0.3395, 0.7011, 0.9628], ["O", 0.3456, 0.3279, 0.8144], ["Ta", 0.3167, 0.0048, 0.9277], ["O", 0.5053, 0.0053, 0.9582], ["O", 0.1477, 0.028, 0.9205], ["O", 0.0376, 0.5085, 0.9006], ["O", 0.5322, 0.713, 0.911], ["O", 0.0423, 0.189, 0.7055], ["Ge", 0.0545, 0.0816, 0.8217], ["O", 0.4657, 0.6579, 0.6967], ["Ta", 0.44, 0.1062, 0.858], ["Ta", 0.4936, 0.3486, 0.9339], ["Ge", 0.1742, 0.6337, 0.6639], ["O", 0.3477, 0.0336, 0.7585], ["O", 0.373, 0.2099, 0.644], ["Ge", 0.1691, 0.3114, 0.6821], ["O", 0.5425, 0.2525, 0.7127], ["O", 0.5053, 0.4684, 0.9627], ["O", 0.9833, 0.17, 0.8051], ["O", 0.4869, 0.9969, 0.6489], ["O", 0.6525, 0.3561, 0.6512], ["O", 0.9176, 0.9105, 0.8306], ["O", 0.7117, 0.9661, 0.8091], ["Ge", 0.0505, 0.6186, 0.8275], ["Ta", 0.4667, 0.3001, 0.6771], ["O", 0.6367, 0.243, 0.8559], ["Ta", 0.358, 0.9375, 0.6782], ["Ta", 0.3767, 0.3938, 0.7762], ["O", 0.3607, 0.5453, 0.7934], ["O", 0.8057, 0.1302, 0.863], ["O", 0.4309, 0.2746, 0.8668]]}, "definitions": "The barrier for holes is the channel's valence edge less the insulator's, and that for electrons is the insulator's conduction edge less the channel's. By our own rule, the glass's valence edge passes over one filled level for every 20 anions, which in oxides usually puts it 0.2 to 0.7 eV under the highest, and with nitrogen can put it further. Its conduction edge passes over up to as many empty levels that are spread over fewer than ten atoms.", "run_times": ["r²SCAN and HSE06 on the channel's crystal (4 atoms): 11 s on 16 vCPUs (Intel Xeon).", "melt, quench and vibrations of the glass with PET-MAD, 6 runs (99 atoms): 1,919 to 2,270 s each on 4 vCPUs (AMD EPYC).", "r²SCAN relaxation of the glass in the DFT code, 6 runs (99 atoms): 188 to 647 s each on 16 vCPUs (AMD EPYC, Intel Xeon).", "levels of the glass in the DFT code, once with HSE06 and twice with dielectric-dependent PBE0, 6 runs (99 atoms): 262 to 554 s each on 16 vCPUs (AMD EPYC, Intel Xeon).", "melt and quench of the insulator on the channel with PET-MAD, 10 runs (286 atoms): 728 to 1,750 s each on 16 vCPUs (AMD EPYC, Intel Xeon).", "r²SCAN relaxation of the stack in the DFT code, 10 runs (376 atoms): 427 to 840 s each on 16 vCPUs (AMD EPYC, Intel Xeon)."]}